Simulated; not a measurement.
{"formula": "BiTaO4", "space_group": "Pnna", "property": "an insulator's optical gap, which is its quasiparticle gap less the exciton's binding", "method": {"name": "G₀W₀ with the Bethe–Salpeter equation, starting from the crystal as relaxed in r²SCAN", "program": "dft", "as_run": ["Optical gap by G₀W₀ and the Bethe–Salpeter equation, in the DFT code, from r²SCAN's states on its structure from r²SCAN. Spin–orbit coupling, phonons and the ions' screening are left out."], "by_quantity": ["optical gap: G₀W₀ and the Bethe–Salpeter equation, for the lowest exciton, which may be dark or indirect"], "in_general": "The lowest singlet exciton's binding energy is taken off G₀W₀'s gap from r²SCAN, which copper can make 1 eV too low. Spin–orbit coupling, phonons and the ions' screening are left out. The result missed 45 measured optical gaps above 3 eV by 0.4 eV on average, against HSE06's 0.8. It was 0.3 eV too high in d⁰ and f⁰ oxides under 5 eV, probably partly because our basis is incomplete, and averaged 0.3 too low above 5 eV. The DFT code calculates the quasiparticle levels and solves the equation. Our own scripts extrapolate both in k-points and basis, subtract the binding from the gap, and use the Wannier–Mott formula for an exciton that is too wide.", "caveats": ["No parameter was fitted to measurement, but r²SCAN is G₀W₀'s usual start here because it came nearest to measured gaps in tests, which may have included this crystal."]}, "notes": ["Optical gap by G₀W₀ and the Bethe–Salpeter equation, in the DFT code, from r²SCAN's states on its structure from r²SCAN. Spin–orbit coupling, phonons and the ions' screening are left out."], "structure": {"cell": {"a": 5.66, "b": 11.8, "c": 4.984}, "sites": [["Bi", "4c", 0.25, 0, 0.2209], ["Ta", "4d", 0.6363, 0.25, 0.25], ["O", "8e", 0.0848, 0.0977, 0.9123], ["O", "8e", 0.1435, 0.6959, 0.0059]], "relaxed_in": "r²SCAN", "starting_structure": "a measured one from the Crystallography Open Database"}, "values": {"optical_gap_by_G₀W₀_and_the_Bethe–Salpeter_equation_in_eV": 4.29, "energy_of_the_lowest_direct_exciton_by_G₀W₀_and_the_Bethe–Salpeter_equation_in_eV": 4.33, "excess_of_the_least_direct_gap_over_the_band_gap_by_G₀W₀_before_the_exciton_in_eV": 0.05, "binding_energy_of_the_exciton_that_the_optical_gap_counts_in_eV": 0.34, "band_gap_by_G₀W₀_before_the_exciton_in_eV": 4.63, "is_found_to_have_a_dark_or_weak_lowest_exciton_with_no_bright_line_within_0.4_eV_(counted_as_no_if_its_brightness_isn't_calculated)": false}, "notes_on_the_results": {"notes": ["Band gap by G₀W₀: 4.63 eV, indirect, from Γ to a point near k = (0.19, 0, 0). At their nearest, the two edges' k-points lie 0.21 Å⁻¹ apart. The least direct gap is 4.67 eV, at Γ. Other k-points, in another valley or along a flat band, lie so near an edge in energy that whether the gap is direct is too close to tell. Taken at face value, the valence band is 0.04 eV lower at the zone-boundary point k = (0, 0.5, 0) than at Γ. Here k is in the reciprocal axes of the conventional cell.", "On r²SCAN's bands, all moved by one shift, the equation binds the lowest singlet exciton by 0.36 eV below the least direct gap, with an electronic permittivity of 4.93 in the random-phase approximation, after numerical corrections to the 0.38 and 0.36 eV that meshes of 40 and 64 k-points give. On G₀W₀'s own levels, by a run on a coarse mesh, that becomes 0.34 eV.", "The lowest singlet is dark, with an oscillator strength under 0.0001 per nm³. It sets the optical gap all the same, since it can still absorb a little, by itself or with a phonon. The first bright line lies about 104 meV above it.", "Optical gap: 4.29 eV, with a numerical error of about 0.10 eV. The binding energy is taken off the band gap, which lies a little under the least direct one.", "Spin–orbit coupling narrows r²SCAN's gap by 0.27 eV, which isn't included."], "on_the_method": {"uncertainty_of_the_calculation": {"optical gap": "0.1 eV"}}}, "run_times": {"this_calculation": ["G₀W₀@r²SCAN quasiparticle energies with their ground state, 3 runs (24 atoms): from 2.8 min (2 k-points, 860 bands, 100 eV screening cutoff) to 13 min (8 k-points, 860 bands, 100 eV screening cutoff) on 4 vCPUs (Intel Xeon), summing to 23 min.", "G₀W₀@r²SCAN quasiparticle energies with their ground state, 3 runs (24 atoms): from 5.1 min (2 k-points, 1,750 bands, 165 eV screening cutoff) to 21 min (2 k-points, 3,317 bands, 260 eV screening cutoff) on 16 vCPUs, summing to 38 min.", "r²SCAN single point with band energies (24 atoms, 24 k-points, bands at 7 k-points): 18 s on 4 vCPUs (AMD EPYC).", "r²SCAN single point with band energies, 2 runs (24 atoms, 120 k-points): 11 s (bands at 53 k-points) and 14 s (bands at 16 k-points) on 16 vCPUs (AMD EPYC).", "r²SCAN DFPT permittivity and Born charges with their ground state (24 atoms, 48 k-points, 192-point k-mesh for the field's response in a reduced basis): 5.1 min on 16 vCPUs (Intel Xeon).", "BSE@r²SCAN singlet and triplet excitons with their ground state and RPA screening, 4 runs (24 atoms, 25 valence and 12 conduction bands, 267 empty bands in the screening, 50 eV screening cutoff): from 2.1 min (40 k-points) to 6.8 min (64 k-points) on 16 vCPUs, summing to 16 min.", "BSE@r²SCAN singlet and triplet excitons with their ground state and RPA screening (24 atoms, 32 k-points, 40 valence and 35 conduction bands, 872 empty bands in the screening, 110 eV screening cutoff): 6.7 min on 32 vCPUs (AMD EPYC).", "BSE@G₀W₀@r²SCAN singlet exciton with its quasiparticle energies and ground state (24 atoms, 40 k-points, 25 valence and 12 conduction bands, 756 empty bands in the screening, 100 eV screening cutoff): 83 min on 16 vCPUs (Intel Xeon).", "r²SCAN+SOC single point with band energies (24 atoms, 24 k-points, with a search for the band edges over many further k-points): 8.2 min on 16 vCPUs (Intel Xeon).", "Together these used 45 vCPU-hours."]}}